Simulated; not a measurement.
{"formula": "GaNbF6", "space_group": "R-3", "property": "band gap under pressure", "method": {"name": "r²SCAN, from cells of slightly less and more volume with the shape and atoms relaxed, at 0 K", "program": "dft", "known_error": "In our tests of r²SCAN on nine mostly stiff crystals without moments, the gap's dE/d ln V was on average 1.0 eV from the measured one and its dE/dP 7 meV per GPa, though a soft crystal's error per GPa can be many times that."}, "notes": ["The remaining notes are on the crystal's structure and ground state.", "The gap of a halide in r²SCAN is typically 25 to 35% too narrow, by our tests."], "values": {"gap_slope_with_pressure_meV_per_GPa": -299, "gap_slope_with_log_volume_eV": 2.41, "least_direct_gap_slope_with_log_volume_eV": 2.41, "hydrostatic_bulk_modulus_GPa": 8.1}, "structure": {"cell": {"a": 5.301, "c": 17.338}, "sites": [["Ga", "3a", 0, 0, 0], ["Nb", "3b", 0, 0, 0.5], ["F", "18f", -0.0034, 0.2902, 0.5643]], "relaxed_in": "r²SCAN", "starting_structure": "a calculated one, made by putting other elements into a structure from the Materials Project or the Crystallography Open Database and relaxing it with the learned potential PET-OMat"}, "ground_state": {"method": "r²SCAN", "program": "dft", "energy_above_hull_meV_per_atom": 74, "band_gap_eV": 3.49, "magnetic_order": "none"}, "notes_on_the_results": {"notes": ["With 2% less and more volume (steps of 0.02 in ln V), and the shape and atoms relaxed, the pressure changes by +0.18 and −0.14 GPa, which is a bulk modulus of 8.1 GPa. Each 1% of volume changes a by 0.50% and c by 0.00%.", "The r²SCAN gap changes by −48 meV when squeezed and by +49 meV when stretched, so dE/d ln V is 2.41 eV and dE/dP is −298.6 meV per GPa.", "The gap stays direct, so the least direct gap has nearly the same slope."]}, "run_times": {"this_property": ["r²SCAN relaxation in a fixed cell, 7 runs (8 atoms, 320 k-points): from 7 s (1 step) to 13 s (4 steps) on 16 vCPUs (AMD EPYC), summing to 60 s.", "r²SCAN single point with band energies, 3 runs (8 atoms, 81 k-points, bands at 52 k-points): 8 to 11 s each on 4 vCPUs (AMD EPYC), summing to 28 s.", "Together these used 18 vCPU-minutes."]}}